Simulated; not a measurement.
{"formula": "SrTi4(PO4)6", "space_group": "R-3", "property": "large polarons", "method": {"name": "r²SCAN, by Fröhlich's model and Feynman's solution of it, from the band masses, the Born charges and the vibrations at Γ", "program": "dft", "known_error": "In our tests on six simple semiconductors and halides, the electrons' coupling lay within 20% of the value that follows from measurements in five (listed by Devreese, arXiv:cond-mat/0004497) and was half of it in CuCl (whose measured phonon we took from memory), and holes, edges of d or f bands and compounds of Pb, Bi or Po weren't tested."}, "notes": ["Masses are in electron masses, at the polar phonons' energy from each band edge, and α is the Fröhlich coupling. The model leaves out short-range forces, which can trap a carrier whatever its α.", "Here k is in the reciprocal vectors of the cell that is given.", "The remaining notes are on the crystal's structure and ground state.", "In a wide-gap oxide of Ti, V, Nb, Ta, Mo or W, the gap in r²SCAN is typically 0 to 15% below the measured edge of absorption, by our tests."], "values": {"electron_frohlich_coupling": null, "electron_polaron_binding_meV": null, "electron_polaron_mass_m_e": null, "hole_frohlich_coupling": 12.8, "hole_polaron_binding_meV": null, "hole_polaron_mass_m_e": null, "mean_longitudinal_polar_phonon_meV": 75}, "structure": {"cell": {"a": 8.326, "c": 22.677}, "sites": [["Sr", "3a", 0, 0, 0], ["Ti", "6c", 0, 0, 0.1492], ["Ti", "6c", 0, 0, 0.3547], ["P", "18f", 0.0029, 0.2856, 0.7482], ["O", "18f", 0.0138, 0.1886, 0.0908], ["O", "18f", 0.0144, 0.8188, 0.1942], ["O", "18f", 0.0711, 0.2177, 0.4003], ["O", "18f", 0.0764, 0.2186, 0.6976]], "relaxed_in": "r²SCAN", "starting_structure": "a calculated one from the Materials Project"}, "ground_state": {"method": "r²SCAN", "program": "dft", "energy_above_hull_meV_per_atom": 0, "magnetic_order": "none"}, "notes_on_the_results": {"notes": ["ε∞ is 3.56 and ε₀ is 16.0, and 1/ε∞ − 1/ε₀, as a mean over directions, is 0.218. The longitudinal polar modes that screen most lie between 53 and 151 meV.", "Electrons, at a point near k = (0, 0.13, 1.07): the conductivity mass is 33, and α uses ⟨√m⟩² = 26. Summed over the polar modes, α is 16.44, and with a mean phonon of 74 meV the length √(ħ/2mω) is 1.4 Å. The polaron is bound by 2330 meV, and its mass is 43000. By direction and band, the masses run from about 10 to 61 or more, so one mass stands for them only roughly. The polaron's binding and mass are unsure, since so strongly coupled a carrier may well trap itself and hop, which a large polaron's model doesn't describe. Many carriers would lie further from the edge than the band was followed, so the conductivity mass and the polaron's mass are rough. None of these numbers for the electrons counts as a value, since in some directions their band turns back short of the energy at which its mass is fitted, so that the fitted masses jump from one direction to the next.", "Holes, at the zone-boundary point k = (0, 0.5, 1): the conductivity mass is 19, and α uses ⟨√m⟩² = 16. Summed over the polar modes, α is 12.83, and with a mean phonon of 75 meV the length √(ħ/2mω) is 1.8 Å. The polaron is bound by 1520 meV, and its mass is 13000. With the band's anisotropy, the coupling adds to the polaron's mass, to first order, as α = 17.55 would in a round band. By direction and band, the masses run from about 4.3 to 130 or more, so one mass stands for them only roughly. The polaron's binding and mass count as no value, since so strongly coupled a carrier may well trap itself and hop, which a large polaron's model doesn't describe. The conductivity mass and the polaron's mass are unsure, since they depend on how the band is interpolated and averaged between the calculated directions.", "Each band within 0.12 eV of an edge is calculated out to 0.4 Å⁻¹ from it, and interpolated smoothly between the calculated directions. The conductivity mass is from the carriers' mean squared speed in those bands, by Boltzmann's weights. Their kT is set to two fifths of the phonons' energy, so that a parabolic band's current would be carried at that energy.", "For the coupling and the range of masses, a band is taken as a parabola in each direction, which understates α and the polaron's mass where it flattens further out. Where it doesn't reach the phonons' energy, the parabola is fitted where it comes nearest to that, and is rough. In the coupling, a split-off band counts by its Boltzmann factor at 300 K, or is left out if it's over 0.04 eV away and flat in some direction. A polaron's mass is the conductivity mass times the factor that Feynman's whole solution gives for the ellipsoid that best fits its band."]}, "run_times": {"this_property": ["r²SCAN DFPT Γ-point phonons, permittivity and Born charges with their ground state (35 atoms, 25 k-points): 25 min on 16 vCPUs (AMD EPYC).", "r²SCAN single point with band energies, 2 runs (35 atoms, 25 k-points): 52 s (bands at 189 k-points) and 2.5 min (bands at 393 k-points) on 16 vCPUs (AMD EPYC).", "r²SCAN single point with band energies (35 atoms, 25 k-points, bands at 1 k-point): 14 s on 4 vCPUs (Intel Xeon).", "Together these used 7.5 vCPU-hours."]}}